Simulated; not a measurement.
{"formula": "Rh2CuZn", "space_group": "Cm", "property": "electric field gradients and quadrupole couplings", "method": {"name": "r²SCAN", "program": "dft", "known_error": "In our tests on 74 crystals, 83 quadrupole couplings of various elements lay typically 10% from the measured ones, and within 25% four times in five, though small ones can be far off."}, "notes": ["The gradients are for atoms at rest. Vzz is the tensor's principal value of largest size. A coupling is the size of eQVzz/h, for the isotope's tabulated quadrupole moment Q (Stone, IAEA, INDC(NDS)-0833, 2021). A site's number counts its element's sites in the structure's order."], "caution": "Some of these results are doubtful; see the notes after them.", "structure": {"cell": {"a": 8.778, "b": 2.741, "c": 4.465, "beta": 101.64}, "sites": [["Rh", "2a", 0, 0, 0], ["Rh", "2a", 0.2529, 0, 0.769], ["Cu", "2a", 0.5015, 0, 0.5016], ["Zn", "2a", 0.7515, 0, 0.273]], "relaxed_in": "r²SCAN", "starting_structure": "a calculated one from the Alexandria database"}, "values": {"sites": {"Rh1": {"Vzz_1e21_V_per_m2": -5.13, "asymmetry": 0.95}, "Rh2": {"Vzz_1e21_V_per_m2": 6.85, "asymmetry": 0.7}, "Cu": {"Vzz_1e21_V_per_m2": 2.05, "asymmetry": 0.72, "Vzz_axis": "at 40° to its shortest bond (to Zn)", "isotope": "63Cu", "quadrupole_coupling_size_MHz": 10.9, "highest_NQR_line_MHz": 5.91}, "Zn": {"Vzz_1e21_V_per_m2": -3.06, "asymmetry": 0.35, "isotope": "67Zn", "quadrupole_coupling_size_MHz": 9.02, "highest_NQR_line_MHz": 2.64}}}, "ground_state": {"method": "r²SCAN", "program": "dft", "energy_above_hull_meV_per_atom": 85, "magnetic_order": "none"}, "notes_on_the_results": {"notes": ["By Löwdin's projections, Cu's d orbitals hold 9.74 electrons, and dxy + dx²−y² − (dxz + dyz)/2 − dz² is 0.00, with z along the axis of Vzz. These counts move charge from anions to cations, so they compare only between sites with like neighbours, and to about 0.03 electron. A positive imbalance makes Vzz more positive, but uneven p orbitals, which aren't counted, often outweigh it.", "At Rh1, Rh2 and Zn, a coarser mesh of k-points may change the gradient by up to a quarter, or by 0.04 × 10²¹ V/m² where it is small.", "Where the asymmetry is near 1, Vzz's sign and axis say little."]}, "run_times": {"this_property": ["r²SCAN single point with electric field gradients, 2 runs (4 atoms): 31 s (7,776 k-points) and 2.8 min (20,000 k-points) on 16 vCPUs (Intel Xeon).", "r²SCAN single point (4 atoms, 4,320 k-points): 46 s on 16 vCPUs (Intel Xeon).", "Together these used 65 vCPU-minutes."]}}